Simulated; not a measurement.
{"material": "amorphous Ge₃₈Sb₁₄Te₄₈", "family": "selector and phase-change alloys", "design": {"base": "Te", "second": "Ge", "second_percent": 38, "third": "Sb", "third_percent": 14, "fourth": null, "fourth_percent": 0}, "nominal_atomic_percent": {"Ge": 38.0, "Sb": 14.0, "Te": 48.0}, "method": "One cell of this glass, which learned potentials quenched from the melt and DFT then relaxed. One cell's values scatter about the glass's. The melts were cooled under a load, which was chosen to bring six trial glasses near their measured densities. So fast a quench leaves more disorder than a real glass has, and the composition may really crystallise or unmix. VASP then calculated the cells in r²SCAN+rVV10 at one k-point, without spin. A cell counts as relaxed if no force is over 0.15 eV/Å. A learned potential proposes how the ions follow a strain or a field, and directions in which it slides are pinned. That can leave one cell's modulus a fifth too high. The moduli are Voigt's averages, an upper bound. Neighbours are counted within 0.4 Å of the sum of their covalent radii but not across four-membered rings, and their means are over the atoms. The mean bond length averages each kind of bond's median. The formation energy is from the elements' crystals and molecules, whose runs had their own cutoff and k-meshes, with no correction. The electrons' responses are plain r²SCAN's. The spectrum is of independent electrons on a finer mesh, with the empty bands raised by HSE06's shift. Tauc's line is fitted where α is 100,000 to 400,000 per cm. The index is at 1550 nm, from that spectrum alone. The index leaves out the defects' absorption, below the Tauc gap or under 0.25 eV in r²SCAN. A nearly gapless cell's index can be a fifth from the others'.", "check_against_measurements": {"summary": "Against measurements on chalcogenide films and glasses, this method's mean error, and its root-mean-square error in a change, were: density 3% low and 4% (32 cases, and 1 with no value); Young's modulus 14% low and 20% (32 cases); index 7% high and 11% (18 cases); dielectric constant κ 4% high and 24% (8 cases, and 2 with no value); Tauc gap 22% low and 29% (27 cases). Over amorphous materials of all sorts, they were 1% high and 2% for 50 bond lengths, and 1% high and 13% for 53 coordination numbers. Between like materials the Tauc gap did no better than predicting no change. There were too few cases to judge dielectric constant κ. No formation energy or thermal conductivity was compared.", "properties": {"density": {"bar": "met", "least_change_taken_as_resolved": "10%"}, "Young's modulus": {"bar": "missed, with an error in a change of 20%, against a bar of 13% and 44% for predicting no change", "least_change_taken_as_resolved": "22%"}, "refractive index": {"bar": "missed, with an error in a change of 11%, against a bar of 3.5% and 22% for predicting no change", "least_change_taken_as_resolved": "13%"}, "mean bond length": {"bar": "missed, with an error in a change of 2.7% among films, against a bar of 2% and 22% for predicting no change", "least_change_taken_as_resolved": "4%"}, "mean coordination number": {"bar": "missed, with an error in a change of 13% (15% among films), against a bar of 10% and 69% for predicting no change", "least_change_taken_as_resolved": "17%"}}, "failed": {"Tauc gap, between like materials": "an error in a change of 29%, against a bar of 9% and 24% for predicting no change"}}, "atoms_in_the_cell": {"Ge": 38, "Sb": 14, "Te": 48}, "density_g_per_cm3": 5.635, "youngs_modulus_gpa": 30.572, "mean_coordination": 2.92, "mean_bond_length_angstrom": 2.726, "formation_energy_ev_per_atom": 0.057, "refractive_index": 5.197, "tauc_gap_ev": 0.452, "bulk_modulus_gpa": 21.919, "shear_modulus_gpa": 12.06, "electronic_dielectric_constant": 19.824, "hse06_gap_between_levels_at_gamma_ev": 0.751, "failures": [], "structure_from_the_learned_potential": {"cubic_cell_side_angstrom": 14.542, "positions_angstrom": {"Ge": [[5.576, 2.657, 5.361], [5.435, 13.917, 14.207], [6.875, 12.933, 10.296], [11.107, 7.652, 1.461], [11.195, 10.104, 5.45], [13.271, 12.048, 9.071], [0.74, 0.131, 6.991], [4.889, 7.962, 2.68], [13.319, 1.899, 1.997], [7.428, 2.051, 1.623], [13.928, 0.089, 4.921], [6.928, 4.019, 8.611], [6.312, 10.09, 11.833], [3.204, 14.245, 9.408], [13.619, 8.13, 0.66], [6.33, 1.497, 8.529], [10.072, 7.861, 5.66], [9.219, 0.424, 1.107], [9.237, 7.43, 9.852], [12.574, 1.023, 12.675], [0.187, 10.505, 5.467], [4.351, 8.208, 0.273], [2.795, 6.4, 14.098], [5.302, 12.362, 12.162], [0.738, 5.305, 2.7], [6.668, 7.702, 8.37], [10.405, 2.209, 7.707], [2.797, 6.203, 9.592], [7.012, 4.835, 4.75], [14.05, 12.253, 11.456], [3.774, 10.763, 8.594], [12.669, 5.687, 7.842], [0.427, 6.791, 13.47], [10.328, 6.575, 7.755], [7.688, 7.374, 5.03], [11.206, 6.681, 11.226], [9.059, 3.45, 12.311], [7.212, 5.394, 0.799]], "Sb": [[11.49, 11.842, 14.397], [14.197, 7.068, 6.057], [10.62, 13.535, 2.846], [13.164, 5.057, 10.391], [12.9, 4.542, 1.584], [4.151, 13.468, 4.068], [8.015, 12.922, 4.02], [3.509, 8.18, 5.191], [2.613, 4.219, 1.08], [12.414, 9.07, 11.583], [2.353, 2.964, 11.527], [8.232, 10.968, 1.735], [13.756, 1.478, 8.803], [1.885, 13.602, 2.114]], "Te": [[11.904, 13.974, 7.866], [3.151, 10.483, 0.002], [7.583, 5.461, 10.687], [4.064, 5.259, 12.098], [0.618, 7.493, 10.96], [7.652, 1.182, 6.066], [7.563, 8.119, 2.546], [4.994, 5.306, 2.613], [10.305, 5.656, 13.456], [11.636, 1.361, 4.082], [12.6, 3.417, 6.556], [1.838, 3.672, 8.844], [5.199, 11.795, 1.408], [11.499, 13.144, 11.82], [0.505, 0.198, 11.031], [3.148, 0.773, 6.137], [11.17, 2.888, 10.276], [6.705, 8.204, 13.594], [1.719, 8.219, 7.699], [2.999, 11.95, 10.954], [0.959, 12.094, 7.562], [11.443, 6.307, 4.039], [8.795, 4.066, 2.725], [10.624, 2.186, 14.413], [5.149, 1.612, 2.877], [13.643, 12.344, 3.792], [8.382, 10.8, 10.426], [9.049, 11.519, 6.21], [2.64, 10.728, 4.275], [5.104, 5.609, 7.511], [4.831, 8.707, 10.1], [5.479, 12.899, 8.081], [0.943, 7.912, 2.518], [2.853, 0.145, 14.249], [11.968, 9.78, 8.744], [8.552, 13.056, 14.058], [4.6, 1.281, 11.162], [1.07, 1.557, 3.358], [8.271, 0.589, 10.172], [10.973, 10.083, 2.703], [13.602, 14.392, 0.411], [14.472, 4.149, 13.756], [14.203, 10.564, 14.444], [10.259, 9.455, 13.485], [1.258, 4.886, 5.221], [6.523, 3.086, 13.962], [6.023, 9.258, 6.106], [8.969, 4.44, 6.909]]}}, "structure_relaxed_by_dft": {"cubic_cell_side_angstrom": 14.613, "positions_angstrom": {"Ge": [[5.868, 2.404, 5.465], [5.473, 13.95, 14.275], [6.828, 13.015, 10.276], [11.064, 7.646, 1.564], [11.309, 10.1, 5.464], [13.373, 12.145, 9.199], [1.331, 0.199, 7.633], [4.969, 7.979, 2.617], [13.429, 1.862, 2.232], [7.403, 1.967, 1.629], [13.773, 0.045, 5.547], [6.951, 4.001, 8.57], [6.299, 10.087, 11.761], [3.197, 14.365, 9.548], [13.627, 8.148, 0.643], [6.48, 1.404, 8.32], [10.137, 7.877, 5.693], [9.184, 0.356, 0.999], [9.33, 7.496, 9.838], [12.591, 1.166, 12.716], [0.191, 10.592, 5.566], [4.395, 8.219, 0.193], [2.838, 6.377, 14.197], [5.333, 12.392, 12.204], [0.717, 5.266, 2.695], [6.627, 7.62, 8.469], [10.499, 2.255, 7.695], [2.826, 6.27, 9.68], [6.904, 4.879, 4.861], [14.119, 12.424, 11.61], [3.673, 10.811, 8.597], [12.756, 5.747, 7.888], [0.474, 6.827, 13.552], [10.377, 6.558, 7.773], [7.735, 7.398, 5.087], [11.254, 6.744, 11.253], [9.017, 3.506, 12.403], [7.043, 5.352, 0.87]], "Sb": [[11.572, 11.928, 14.441], [14.272, 7.171, 6.067], [10.687, 13.605, 2.719], [13.261, 5.137, 10.459], [12.939, 4.448, 1.592], [4.221, 13.438, 3.97], [8.129, 12.867, 3.897], [3.688, 8.33, 5.147], [2.591, 4.15, 1.069], [12.445, 9.145, 11.642], [2.456, 3.047, 11.678], [8.356, 10.862, 1.694], [13.804, 1.625, 8.951], [1.817, 13.701, 2.205]], "Te": [[12.013, 14.091, 7.927], [3.146, 10.501, 0.002], [7.604, 5.572, 10.595], [4.161, 5.352, 12.151], [0.678, 7.523, 11.018], [8.017, 0.951, 5.972], [7.677, 8.042, 2.557], [4.875, 5.303, 2.743], [10.356, 5.681, 13.476], [11.558, 1.291, 4.167], [12.713, 3.464, 6.577], [1.788, 3.73, 9.017], [5.215, 11.823, 1.388], [11.553, 13.325, 11.901], [0.5, 0.339, 11.219], [3.252, 0.86, 5.945], [11.232, 2.961, 10.298], [6.749, 8.238, 13.579], [1.787, 8.226, 7.686], [2.978, 12.068, 10.987], [1.003, 12.125, 7.698], [11.458, 6.339, 3.976], [8.715, 4.049, 2.7], [10.559, 2.174, 14.382], [5.123, 1.55, 2.933], [13.622, 12.471, 4.063], [8.263, 10.824, 10.181], [9.232, 11.656, 6.185], [2.573, 10.794, 4.246], [5.106, 5.557, 7.422], [4.706, 8.706, 10.125], [5.312, 13.204, 8.093], [0.947, 7.866, 2.464], [2.868, 0.085, 14.381], [11.987, 9.914, 8.821], [8.521, 13.038, 14.049], [4.688, 1.408, 11.054], [1.062, 1.556, 3.533], [8.282, 0.574, 10.19], [11.065, 10.099, 2.722], [13.766, 0.115, 0.363], [14.564, 4.119, 13.868], [14.249, 10.657, 14.607], [10.251, 9.695, 13.332], [1.267, 4.986, 5.24], [6.508, 3.049, 14.028], [6.162, 9.369, 6.138], [9.019, 4.446, 6.9]]}}, "run_times": ["melt and quench on a learned NEP in LAMMPS, and an anneal on PET-MAD-S 1.6, 6 runs (100 atoms): 837 to 1,148 s each on 4 vCPUs (AMD EPYC).", "r²SCAN+rVV10 relaxation in VASP, 6 runs (100 atoms): 635 to 1,486 s each on 16 vCPUs (AMD EPYC, Intel Xeon).", "r²SCAN response to a field in VASP, with no result, 3 runs: 57 to 142 s each on 16 vCPUs (AMD EPYC, Intel Xeon).", "r²SCAN+rVV10 elastic constants in VASP, 6 runs (100 atoms): 623 to 1,510 s each on 16 vCPUs (AMD EPYC, Intel Xeon).", "HSE06 levels in VASP, 4 runs (100 atoms): 139 to 294 s each on 16 vCPUs (AMD EPYC).", "r²SCAN optical spectrum in VASP, 4 runs (100 atoms): 544 to 696 s each on 16 vCPUs (AMD EPYC).", "r²SCAN response to a field in VASP (100 atoms): 3,075 s on 16 vCPUs (AMD EPYC).", "r²SCAN+rVV10 force constants in VASP (100 atoms): 872 s on 16 vCPUs (AMD EPYC)."]}